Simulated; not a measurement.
{"formula": "Ba2PbAmO6", "space_group": "P-1", "property": "effective masses", "method": {"name": "r²SCAN without spin–orbit coupling or phonons, as the bare bands' conductivity masses, averaged over each edge's carriers at 300 K", "program": "The DFT code and BoltzTraP2 26.3.1", "known_error": "We have no test on magnets or on f bands, whose masses depend strongly on the functional."}, "notes": ["A carrier's mass is the harmonic mean over directions.", "The distance to the next band is the least at one k-point, among the states within 0.1 eV of the edge.", "A density-of-states mass is that of one band with both spins which would hold as many carriers.", "The moments are held in their order, which a real crystal may have lost at 300 K. Another order, even of nearly the same energy, can halve or double a heavy mass.", "In reality an actinide's 5f bands are much changed by spin–orbit coupling and by correlation, which are left out, so the figures for any edge that is made of them are only a rough guide.", "Coordinates of k are in the reciprocal axes of the conventional cell.", "The remaining notes are on the crystal's structure and ground state.", "The crystal's structure is within 0.1 Å of space group I4/m.", "Nearly all the compounds of Am from which the hull is built are copies of like elements' compounds, so a missing competing phase is likelier than usual.", "A partly filled 5f shell has several states in r²SCAN, and a calculation can end in one that is up to 0.1 eV per atom above the lowest, with another gap and another ranking of the magnetic orders. An order of the 5f electrons can distort a crystal far more here than it really does: in our tests it strained a cubic one by 3.5%. In our tests against measurement, r²SCAN bound trivalent americium too weakly, by about 0.8 eV for each Am atom, and tetravalent by 0.4. So it can make americium divalent where it really isn't.", "r²SCAN puts the filled 5f levels of americium too high and the empty ones too low, so the real gap may be much wider than r²SCAN's, as it was by 1.5 to 2 eV in our tests of three dioxides.", "r²SCAN can choose the wrong magnetic order, or give one to a crystal that really has none."], "caution": "Some of these results are doubtful; see the notes after them.", "structure": {"cell": {"a": 6.08, "b": 6.08, "c": 6.139, "alpha": 60.41, "beta": 60.37, "gamma": 89.99}, "sites": [["Ba", "2i", 0.2503, 0.7511, 0.4999], ["Pb", "1a", 0, 0, 0], ["Am", "1e", 0.5, 0.5, 0], ["O", "2i", 0.1999, 0.6962, 0.0096], ["O", "2i", 0.2486, 0.2381, 0.5108], ["O", "2i", 0.3, 0.2055, 0.9982]], "relaxed_in": "r²SCAN", "starting_structure": "a guess, made by putting other elements into another crystal's structure, with its cell estimated from like compounds, by learned potentials and a fit to DFT's volumes"}, "values": {"electron_mass_mₑ": 0.65, "electron_masses_by_direction_mₑ": {"normal to the ab plane": 0.29, "at 3° from b": 1.8, "at 3° from a": 1.8}, "electron_density_of_states_mass_mₑ": 1.6, "effective_density_of_conduction_states_at_300_K_per_cm3": 4.9e+19, "conduction_bottom_at": "near k = (−0.04, 0.54, 0.25)", "distance_to_the_next_conduction_band_of_its_spin_eV": 0.58, "distance_to_the_conduction_bottom_of_the_other_spin_eV": 1.15, "hole_mass_mₑ": 1.2, "hole_masses_by_direction_mₑ": {"at 3° from the normal to the ab plane": 0.46, "at 4° from a": 4.8, "at 5° from b": 4.8}, "hole_density_of_states_mass_mₑ": 1.3, "effective_density_of_valence_states_at_300_K_per_cm3": 3.8e+19, "valence_top_at": "Γ", "distance_to_the_next_valence_band_of_its_spin_eV": 0.48, "distance_to_the_valence_top_of_the_other_spin_eV": 1.53}, "ground_state": {"method": "r²SCAN", "program": "dft", "energy_above_hull_meV_per_atom": 0, "magnetic_order": "ferromagnetic"}, "notes_on_the_results": {"notes": ["The gap of these bands, 0.34 eV, is well under HSE06's, 1.96, so a light band's mass is probably too light.", "The remaining notes are on the crystal's structure and ground state.", "The crystal's relaxation began in space group R-3 with 10 atoms in the primitive cell, and didn't keep that symmetry.", "The ground state's moments on americium are the spins alone, without the orbital moments that spin–orbit coupling brings. The real moments on americium, and their order, may be quite different, or they may vanish."]}, "run_times": {"this_property": ["r²SCAN single point with band energies, 6 runs (10 atoms, 6×6×6 k-mesh, spin-polarised): from 23 s (bands at 255 k-points) to 83 s (bands at 320 k-points) on 16 vCPUs, summing to 4.9 min.", "BoltzTraP2, band interpolation and Boltzmann transport (10 atoms, 3 bands, 686 irreducible k-points): 9 s on 4 vCPUs (AMD EPYC).", "Together these used 78 vCPU-minutes."]}}